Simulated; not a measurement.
{"formula": "SrTiO3", "space_group": "R-3", "property": "relaxed structure and formation energy", "method": {"name": "r²SCAN", "program": "dft", "known_error": "On oxides and halides in our tests, it missed measured formation enthalpies by 0.07 eV per atom and volumes by 1% on average. Its competing phases and elements may have used any of our builds. Put on one zero, their energies agreed within 0.13 meV per atom in nine of ten, but about one magnetic run in fifty ended in another state."}, "notes": ["A learned potential took the relaxation's first steps, and DFT finished it. No distortion of lower symmetry was looked for, except any that an order of spins or orbitals brings, so the crystal may be unstable against one.", "The hull is built from a list of measured and predicted phases of these elements, in the same method. Most of those were relaxed by a learned potential and then loosely by DFT, which in a few left the potential's cell as it was.", "In our tests the cohesive energies of 22 transition metals missed by 0.4 eV per atom on average, and a compound carries its elements' errors in proportion.", "The formation energy is relative to fcc Sr (ferromagnetic in r²SCAN, unlike the real metal; the moments lower that metal by about 8 meV per Sr atom), ω-Ti (lower in r²SCAN than its usual form) and O₂ molecules.", "In a wide-gap oxide of Ti, V, Nb, Ta, Mo or W, the gap in r²SCAN is typically 0 to 15% below the measured edge of absorption, by our tests."], "values": {"formation_energy_eV_per_atom": -3.327, "energy_above_hull_meV_per_atom": 126, "cohesive_energy_eV_per_atom": 6.33, "band_gap_eV": 4.13, "gap_is_direct": false, "least_direct_gap_eV": 4.14, "density_g_per_cm3": 4.61, "volume_Å3_per_atom": 13.22, "magnetic_order": "none", "dimensions_of_bonding": 3, "is_polar": false, "nearest_neighbours_Å": {"Ti–O": 1.89, "Sr–O": 2.42}, "neighbours": {"Sr": "6 O (3 at 2.42 and 3 at 2.60 Å) [3 more O at 3.27 Å]", "Ti": "6 O (3 at 1.89 and 3 at 2.09 Å)", "O": "2 Ti at 1.89 and 2.09 Å (104° apart) and 2 Sr at 2.42 and 2.60 Å"}, "shortest_distances_of_other_pairs_Å": {"Ti–Ti": 3.13, "Sr–Sr": 3.3, "Sr–Ti": 3.42}, "lowest_mixture_of_other_formulas": [{"formula": "Sr4Ti3O10", "space_group": "I4/mmm", "share_of_atoms": 0.68, "formation_energy_eV_per_atom": -3.413, "structure_is_from": "the Materials Project"}, {"formula": "SrTi2O5", "space_group": "C2", "share_of_atoms": 0.32, "formation_energy_eV_per_atom": -3.394, "structure_is_by_analogy": true}], "energy_above_that_mixture_meV_per_atom": 80}, "measured": ["Measured on SrTiO3 (Pm-3m): band gap 3.2 eV (bulk).", "Measured on SrTiO3 (cubic perovskite): band gap 3.3 eV (stated as direct at zone centre).", "Measured on SrTiO3 (cubic, Pm-3m): density 5.116 g/cm³ (single crystal, 293 K).", "Measured on SrTiO3 (Pm-3m): density 5.123 g/cm³ (298 K).", "Measured on SrTiO3 (Pm-3m): density 5.11 g/cm³ (theoretical full density).", "Measured on SrTiO3 (cubic, Pm-3m): formation enthalpy -1670.7 kJ/mol (298 K).", "Measured on SrTiO3 (perovskite, Pm-3m): formation enthalpy -1653 kJ/mol, or -3.427 eV/atom (galvanic cell measurements).", "Measured on SrTiO3 (Pm-3m): formation enthalpy -1671 kJ/mol (298 K, Kubaschewski's thermochemical tables).", "Measured on SrTiO3 (cubic perovskite, Pm-3m): smallest direct gap 3.75 eV.", "Measured on SrTiO3 (cubic perovskite, Pm-3m): smallest direct gap 3.77 eV (single crystal, 300 K, spectroscopic ellipsometry).", "Measured on SrTiO3 (Pm-3m): volume 11.91 Å³/atom (diffraction).", "Measured on SrTiO3 (Pm-3m): volume 11.85 Å³/atom (diffraction)."], "structure": {"cell": {"a": 5.378, "c": 15.838}, "sites": [["Sr", "6c", 0, 0, 0.131], ["Ti", "6c", 0, 0, 0.3468], ["O", "18f", 0.007, 0.4199, 0.9276]], "relaxed_in": "r²SCAN", "before_relaxation": {"source": "a calculated one from the Open Quantum Materials Database", "space_group": "R-3", "cell": {"a": 5.393, "c": 15.743}, "sites": [["Sr", "6c", 0, 0, 0.1301], ["Ti", "6c", 0, 0, 0.3458], ["O", "18f", 0.0086, 0.4212, 0.9266]]}}, "notes_on_the_results": {"notes": ["Through its 6 O, Sr shares a face with 1 Ti, edges with 3 Sr, and corners with 9 Ti. Through its 6 O, Ti shares a face with 1 Sr, edges with 3 Ti, and corners with 9 Sr.", "The crystal lies 126 meV per atom above another structure of this formula, one from the Materials Project in space group I4/mcm. That structure has a formation energy of −3.454 eV per atom and 11.9 Å³ per atom, and is listed with 10 atoms in its primitive cell. On its own mesh of k-points, that structure's gap is 2.3 eV in r²SCAN. The Materials Project or the COD lists a sample in that space group.", "No moments survive from a start with parallel spins.", "The band gap is indirect, from a point near k = (0.02, 0.34, 0.87) to the zone-boundary point k = (0, 0.5, 1). At their nearest, the two edges' k-points lie 0.21 Å⁻¹ apart. The least direct gap lies at the zone-boundary point k = (0, 0.5, 1). Here k is in the reciprocal axes of the conventional cell."]}, "run_times": {"relaxation_and_ground_state": ["The learned potential PET-MAD, first guess at the structure, which DFT may not use (10 atoms): 14 s on 4 vCPUs (AMD EPYC).", "r²SCAN single point, 2 runs (10 atoms): 7 s (81 k-points, spin-polarised) and 8 s (320 k-points) on 4 vCPUs (AMD EPYC).", "r²SCAN relaxation (10 atoms, 81 k-points, 6 steps): 8 s on 4 vCPUs (AMD EPYC).", "r²SCAN single point with band energies, 3 runs (10 atoms, 81 k-points): from 8 s (bands at 70 k-points) to 11 s (bands at 89 k-points) on 4 vCPUs (AMD EPYC), summing to 28 s.", "Together these used 4.3 vCPU-minutes."]}}